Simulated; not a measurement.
{"formula": "Ca2AcSbO6", "space_group": "Pc", "property": "relaxed structure and formation energy", "method": {"name": "r²SCAN", "program": "dft", "known_error": "On oxides and halides in our tests, it missed measured formation enthalpies by 0.07 eV per atom and volumes by 1% on average."}, "notes": ["A learned potential took the relaxation's first steps, and DFT finished it. No distortion of lower symmetry was looked for, except any that an order of spins or orbitals brings, so the crystal may be unstable against one.", "The values with spin–orbit coupling rest on a further run, with no atom moved. All the others leave it out.", "The hull is built from a list of measured and predicted phases of these elements, in the same method. Most of those were relaxed by a learned potential and then loosely by DFT, which in a few left the potential's cell as it was.", "A label such as Ca1 counts that element's sites, in the structure's order.", "The formation energy is relative to fcc Ca, fcc Ac, rhombohedral Sb and O₂ molecules.", "Our list of phases has no other structure of this formula, so none was compared.", "Actinium has no stable isotope, so this crystal is radioactive.", "The gap in r²SCAN is typically 20 to 30% too narrow, by our tests."], "values": {"formation_energy_eV_per_atom": -2.909, "energy_above_hull_meV_per_atom": 0, "cohesive_energy_eV_per_atom": 5.64, "band_gap_eV": 4.54, "gap_is_direct": false, "least_direct_gap_eV": 4.73, "density_g_per_cm3": 6.22, "volume_Å3_per_atom": 14.01, "magnetic_order": "none", "formation_energy_with_spin_orbit_eV_per_atom": -2.904, "band_gap_with_spin_orbit_eV": 4.51, "least_direct_gap_with_spin_orbit_eV": 4.7, "dimensions_of_bonding": 3, "is_polar": true, "nearest_neighbours_Å": {"Sb–O": 1.98, "Ca–O": 2.26, "Ac–O": 2.48}, "neighbours": {"Ca1": "8 O at 2.39 to 3.03 Å [1 more O at 3.46 Å]", "Ca2": "6 O at 2.26 to 2.33 Å [CaO₆ octahedron, angles 84 to 95°]", "Ac": "8 O at 2.48 to 2.96 Å [1 more O at 3.37 Å]", "Sb": "6 O at 1.98 to 2.01 Å [SbO₆ octahedron, angles 87 to 94°]", "O1 and O2": "1 Sb at 2.00 Å, 2 Ca at 2.31 to 2.45 Å and 1 Ac at 2.48 to 2.62 Å", "O3": "1 Sb at 1.98 Å, 3 Ca (1 at 2.26, 1 at 2.72 and 1 at 2.90 Å) and 1 Ac at 2.51 Å", "O4 and O6": "1 Sb at 1.99 to 2.01 Å, 2 Ca at 2.30 to 2.45 Å and 2 Ac at 2.77 to 2.96 Å", "O5": "1 Sb at 1.99 Å, 3 Ca (1 at 2.29, 1 at 2.61 and 1 at 3.03 Å) and 1 Ac at 2.48 Å"}, "shortest_distances_of_other_pairs_Å": {"Ca–Ca": 3.34, "Ca–Sb": 3.37, "Ca–Ac": 3.4, "Ac–Sb": 3.41}, "lowest_mixture_of_other_formulas": [{"formula": "Ca2Ac3Sb3O14", "space_group": "R-3m", "share_of_atoms": 0.733, "formation_energy_eV_per_atom": -2.749, "structure_is_by_analogy": true}, {"formula": "CaO", "space_group": "Fm-3m", "share_of_atoms": 0.267, "formation_energy_eV_per_atom": -3.219, "structure_is_from": "the Materials Project"}], "energy_above_that_mixture_meV_per_atom": -35}, "structure": {"cell": {"a": 5.749, "b": 5.918, "c": 10.029, "beta": 124.78}, "sites": [["Ca", "2a", 0, 0.1963, 0], ["Ca", "2a", 0.2639, 0.2498, 0.7478], ["Ac", "2a", 0.5227, 0.2909, 0.4958], ["Sb", "2a", 0.761, 0.2488, 0.2447], ["O", "2a", 0.0824, 0.2034, 0.4763], ["O", "2a", 0.4211, 0.2842, 0.0164], ["O", "2a", 0.5338, 0.0556, 0.2914], ["O", "2a", 0.6467, 0.4697, 0.8059], ["O", "2a", 0.8946, 0.02, 0.6866], ["O", "2a", 0.9915, 0.4332, 0.1939]], "relaxed_in": "r²SCAN", "before_relaxation": {"source": "a guess, made by putting other elements into another crystal's structure, and relaxing or resizing it with learned potentials", "space_group": "Pc", "cell": {"a": 5.731, "b": 5.93, "c": 10.04, "beta": 124.77}, "sites": [["Ca", "2a", 0, 0.1967, 0], ["Ca", "2a", 0.261, 0.2479, 0.7455], ["Ac", "2a", 0.5196, 0.2919, 0.4928], ["Sb", "2a", 0.7575, 0.2515, 0.2418], ["O", "2a", 0.0811, 0.1998, 0.4733], ["O", "2a", 0.416, 0.2896, 0.013], ["O", "2a", 0.5242, 0.0609, 0.2867], ["O", "2a", 0.6462, 0.4667, 0.805], ["O", "2a", 0.8855, 0.0181, 0.6801], ["O", "2a", 0.9915, 0.4349, 0.192]]}}, "notes_on_the_results": {"notes": ["Through its 8 O, Ca1 shares faces with 1 Ca and 1 Sb, edges with 2 Ca, 4 Ac and 2 Sb, and corners with 5 Ca, 2 Ac and 1 Sb. Through its 6 O, Ca2 shares faces with 1 Ca and 1 Ac, edges with 2 Ca and 2 Ac, and corners with 1 Ca (Ca–O–Ca 110°), 1 Ac and 6 Sb. Through its 8 O, Ac shares faces with 1 Ca and 1 Sb, edges with 6 Ca and 2 Sb, and corners with 3 Ca, 4 Ac and 1 Sb. Through its 6 O, Sb shares faces with 1 Ca and 1 Ac, edges with 2 Ca and 2 Ac, and corners with 7 Ca and 1 Ac.", "The relaxed crystal is itself among the listed phases, one built by analogy with a form of Ca₂LaSbO₆.", "No moments survive from a start with parallel spins.", "The band gap is indirect, from a point near k = (0.44, 0, −0.12) to Γ. The least direct gap lies at Γ. Here k is in the reciprocal axes of the conventional cell."]}, "run_times": {"relaxation_and_ground_state": ["The learned potential PET-MAD, first guess at the structure, which DFT may not use (20 atoms): 11 s on 4 vCPUs (Intel Xeon).", "r²SCAN single point, 2 runs (20 atoms): 20 s (24 k-points) and 76 s (36 k-points, spin-polarised) on 4 vCPUs (AMD EPYC).", "r²SCAN single point (20 atoms, 150 k-points): 37 s on 16 vCPUs (AMD EPYC).", "r²SCAN relaxation (20 atoms, 36 k-points, 7 steps): 31 s on 16 vCPUs (AMD EPYC).", "r²SCAN single point with band energies, 3 runs (20 atoms, 36 k-points): from 13 s (bands at 31 k-points) to 29 s (bands at 97 k-points) on 16 vCPUs (AMD EPYC), summing to 62 s.", "r²SCAN+SOC single point with band energies (20 atoms, 24 k-points, bands at 14 k-points): 60 s on 16 vCPUs (AMD EPYC).", "Together these used 58 vCPU-minutes."]}}